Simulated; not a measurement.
{"material": "amorphous La₀.₉Sn₀.₁O₁.₅₅ on GaN", "family": "amorphous insulators on GaN and silicon carbide", "design": {"channel": "GaN", "host": "La", "guest": "Sn", "share": 0.1, "nitrogen": 0}, "what": "one periodic stack of amorphous La₀.₉Sn₀.₁O₁.₅₅ and GaN(0001), with two interfaces", "formula": "Ga120La34Sn4H18N120O68", "method": "Quenched from the melt with the learned potential PET-MAD, and partly relaxed in r²SCAN with the channel's inner planes held. The barriers use this stack's line-up, HSE06 edges for the channel, and dielectric-dependent PBE0 edges for the vibrating glass. The channel is two mirrored halves, whose backs are capped with hydrogen and face each other across a gap.", "check_against_measurements": {"summary": "Barriers for holes were compared with 18 photoemission values from three groups, mostly of simple oxides on GaN. A change of insulator within one group's values was 0.63 eV off, against 1.03 eV for predicting no change, but among the metal oxides alone it was hardly better than predicting no change. Barriers for electrons failed the same check (1.6 eV off, no better than no change), and oxynitrides, the interface's own dipole and the other properties are unchecked.", "properties": {"barrier for holes": {"bar": "missed, with an error in a change of 0.63 eV, where 0.5 was allowed and predicting no change gives 1.03", "least_change_taken_as_resolved": "0.65 eV"}}, "failed": {"barrier for electrons": "an error in a change of 1.63 eV, against a bar of 0.50 and 1.60 for predicting no change"}}, "known_limit": "Against 12 measured cases on GaN and SiC, ten of this method's conduction edges were within about 0.8 eV, as often high as low. MgO's was about 3 eV too low, and that of an oxide of Al and Ti 1.5 eV too high. So a change in the barrier for electrons between insulators was no better than predicting none.", "caveats": ["By our own rule, a cell is partly crystallised if its cations' strongest Bragg peak is over half a perfect crystal's. Glassy ones have 0.15 to 0.4 of it, and some lie between.", "The hybrid's gaps of these glasses can miss those of real films by about 2 eV either way. Silica's is 9.9 eV against a measured 8.9 (Afanas'ev and Stesmans, 2000), and MgO's barriers on GaN are 2.3 eV for holes and 0.1 for electrons, against a measured 1.2 and 2.8 (Supardan and colleagues, 2019)."], "against_photoemission": "This very pair wasn't compared. In the check's La₂O₃ on GaN, the barrier for holes is 0.97 eV below one group's measured value. This design may miss by another amount.", "quench_ps": 13.8, "partly_crystallised": false, "strongest_bragg_peak_of_the_cations": 0.308, "barriers_ev": {"electrons": 0.489, "holes": 1.149}, "r2scan_gap_at_one_k_point_ev": 1.413, "largest_force_left_ev_angstrom": 1.072, "structure_from_learned_potential": {"lattice_angstrom": [[9.567, 5.524, 0.0], [-9.567, 5.524, 0.0], [0.0, 0.0, 47.552]], "sites_fractional": [["Ga", 0.0124, 0.5018, 0.5911], ["Ga", 0.1747, 0.835, 0.5929], ["Ga", 0.0016, 0.0004, 0.5932], ["Ga", 0.1626, 0.3326, 0.5812], ["Ga", 0.3312, 0.6671, 0.5815], ["Ga", 0.3374, 0.1624, 0.5899], ["Ga", 0.492, 0.4929, 0.5912], ["Ga", 0.6581, 0.8189, 0.5926], ["Ga", 0.5039, 0.9971, 0.5907], ["Ga", 0.6713, 0.3372, 0.5915], ["Ga", 0.8359, 0.6688, 0.5906], ["Ga", 0.8344, 0.1663, 0.5904], ["N", 0.167, 0.6694, 0.5751], ["N", 0.3376, 0.9974, 0.5764], ["N", 0.1689, 0.1673, 0.5769], ["N", 0.3314, 0.4996, 0.5749], ["N", 0.5014, 0.8304, 0.5756], ["N", 0.5019, 0.3324, 0.5769], ["N", 0.6615, 0.6576, 0.5769], ["N", 0.8289, 0.9923, 0.5786], ["N", 0.668, 0.1681, 0.5771], ["N", 0.8418, 0.502, 0.5779], ["N", 0.0066, 0.8372, 0.5779], ["N", 0.9971, 0.3313, 0.5743], ["Ga", 0.1642, 0.6674, 0.5343], ["Ga", 0.3336, 0.9986, 0.5358], ["Ga", 0.1666, 0.1635, 0.5349], ["Ga", 0.3354, 0.5003, 0.5332], ["Ga", 0.5031, 0.8358, 0.5345], ["Ga", 0.5009, 0.3332, 0.5359], ["Ga", 0.6664, 0.666, 0.5361], ["Ga", 0.8329, 0.9985, 0.5369], ["Ga", 0.6667, 0.1674, 0.5361], ["Ga", 0.834, 0.5002, 0.5364], ["Ga", 0.0012, 0.834, 0.5366], ["Ga", 0.997, 0.3331, 0.5338], ["N", 0.0, 0.5, 0.522], ["N", 0.1667, 0.8333, 0.522], ["N", 0.0, 0.0, 0.522], ["N", 0.1667, 0.3333, 0.522], ["N", 0.3333, 0.6667, 0.522], ["N", 0.3333, 0.1667, 0.522], ["N", 0.5, 0.5, 0.522], ["N", 0.6667, 0.8333, 0.522], ["N", 0.5, 0.0, 0.522], ["N", 0.6667, 0.3333, 0.522], ["N", 0.8333, 0.6667, 0.522], ["N", 0.8333, 0.1667, 0.522], ["Ga", 0.0, 0.5, 0.4808], ["Ga", 0.1667, 0.8333, 0.4808], ["Ga", 0.0, 0.0, 0.4808], ["Ga", 0.1667, 0.3333, 0.4808], ["Ga", 0.3333, 0.6667, 0.4808], ["Ga", 0.3333, 0.1667, 0.4808], ["Ga", 0.5, 0.5, 0.4808], ["Ga", 0.6667, 0.8333, 0.4808], ["Ga", 0.5, 0.0, 0.4808], ["Ga", 0.6667, 0.3333, 0.4808], ["Ga", 0.8333, 0.6667, 0.4808], ["Ga", 0.8333, 0.1667, 0.4808], ["N", 0.1667, 0.6667, 0.4673], ["N", 0.3333, 1.0, 0.4673], ["N", 0.1667, 0.1667, 0.4673], ["N", 0.3333, 0.5, 0.4673], ["N", 0.5, 0.8333, 0.4673], ["N", 0.5, 0.3333, 0.4673], ["N", 0.6667, 0.6667, 0.4673], ["N", 0.8333, 1.0, 0.4673], ["N", 0.6667, 0.1667, 0.4673], ["N", 0.8333, 0.5, 0.4673], ["N", 0.0, 0.8333, 0.4673], ["N", 1.0, 0.3333, 0.4673], ["Ga", 0.1667, 0.6667, 0.4262], ["Ga", 0.3333, 1.0, 0.4262], ["Ga", 0.1667, 0.1667, 0.4262], ["Ga", 0.3333, 0.5, 0.4262], ["Ga", 0.5, 0.8333, 0.4262], ["Ga", 0.5, 0.3333, 0.4262], ["Ga", 0.6667, 0.6667, 0.4262], ["Ga", 0.8333, 1.0, 0.4262], ["Ga", 0.6667, 0.1667, 0.4262], ["Ga", 0.8333, 0.5, 0.4262], ["Ga", 0.0, 0.8333, 0.4262], ["Ga", 1.0, 0.3333, 0.4262], ["N", 0.0, 0.5, 0.4127], ["N", 0.1667, 0.8333, 0.4127], ["N", 0.0, 0.0, 0.4127], ["N", 0.1667, 0.3333, 0.4127], ["N", 0.3333, 0.6667, 0.4127], ["N", 0.3333, 0.1667, 0.4127], ["N", 0.5, 0.5, 0.4127], ["N", 0.6667, 0.8333, 0.4127], ["N", 0.5, 0.0, 0.4127], ["N", 0.6667, 0.3333, 0.4127], ["N", 0.8333, 0.6667, 0.4127], ["N", 0.8333, 0.1667, 0.4127], ["Ga", 0.0, 0.5, 0.3716], ["Ga", 0.1667, 0.8333, 0.3716], ["Ga", 0.0, 0.0, 0.3716], ["Ga", 0.1667, 0.3333, 0.3716], ["Ga", 0.3333, 0.6667, 0.3716], ["Ga", 0.3333, 0.1667, 0.3716], ["Ga", 0.5, 0.5, 0.3716], ["Ga", 0.6667, 0.8333, 0.3716], ["Ga", 0.5, 0.0, 0.3716], ["Ga", 0.6667, 0.3333, 0.3716], ["Ga", 0.8333, 0.6667, 0.3716], ["Ga", 0.8333, 0.1667, 0.3716], ["N", 0.1667, 0.6667, 0.3581], ["N", 0.3333, 1.0, 0.3581], ["N", 0.1667, 0.1667, 0.3581], ["N", 0.3333, 0.5, 0.3581], ["N", 0.5, 0.8333, 0.3581], ["N", 0.5, 0.3333, 0.3581], ["N", 0.6667, 0.6667, 0.3581], ["N", 0.8333, 1.0, 0.3581], ["N", 0.6667, 0.1667, 0.3581], ["N", 0.8333, 0.5, 0.3581], ["N", 0.0, 0.8333, 0.3581], ["N", 1.0, 0.3333, 0.3581], ["H", 0.3333, 1.0, 0.3367], ["H", 0.1667, 0.1667, 0.3367], ["H", 0.3333, 0.5, 0.3367], ["H", 0.5, 0.8333, 0.3367], ["H", 0.6667, 0.6667, 0.3367], ["H", 0.6667, 0.1667, 0.3367], ["H", 0.8333, 0.5, 0.3367], ["H", 0.0, 0.8333, 0.3367], ["H", 1.0, 0.3333, 0.3367], ["Ga", 0.9946, 0.4983, 0.9991], ["Ga", 0.1715, 0.8271, 0.9987], ["Ga", 0.9978, 0.9915, 0.0001], ["Ga", 0.1721, 0.3301, 0.9988], ["Ga", 0.3235, 0.6505, 0.9987], ["Ga", 0.3326, 0.1648, 0.007], ["Ga", 0.5099, 0.5064, 0.9991], ["Ga", 0.6591, 0.8423, 0.0016], ["Ga", 0.4965, 0.9974, 0.0008], ["Ga", 0.6678, 0.3323, 0.9992], ["Ga", 0.8362, 0.667, 0.9987], ["Ga", 0.8549, 0.1703, 0.0007], ["N", 0.164, 0.66, 0.0136], ["N", 0.3304, 0.9976, 0.0149], ["N", 0.1628, 0.16, 0.0143], ["N", 0.3383, 0.4941, 0.0134], ["N", 0.4854, 0.8253, 0.0144], ["N", 0.5008, 0.3331, 0.0133], ["N", 0.672, 0.6761, 0.0131], ["N", 0.836, 0.9979, 0.0146], ["N", 0.6758, 0.1651, 0.012], ["N", 0.8284, 0.499, 0.014], ["N", 0.0052, 0.8297, 0.0131], ["N", 0.0118, 0.3402, 0.0139], ["Ga", 0.1665, 0.6655, 0.0541], ["Ga", 0.3324, 0.9977, 0.0556], ["Ga", 0.1644, 0.1661, 0.0553], ["Ga", 0.334, 0.4995, 0.0541], ["Ga", 0.4973, 0.8314, 0.0548], ["Ga", 0.5021, 0.3354, 0.055], ["Ga", 0.6682, 0.6683, 0.0541], ["Ga", 0.8336, 0.9998, 0.0551], ["Ga", 0.6685, 0.1668, 0.0537], ["Ga", 0.8333, 0.5005, 0.0544], ["Ga", 0.0008, 0.8324, 0.054], ["Ga", 0.002, 0.3352, 0.0545], ["N", 0.0, 0.5, 0.0681], ["N", 0.1667, 0.8333, 0.0681], ["N", 0.0, 0.0, 0.0681], ["N", 0.1667, 0.3333, 0.0681], ["N", 0.3333, 0.6667, 0.0681], ["N", 0.3333, 0.1667, 0.0681], ["N", 0.5, 0.5, 0.0681], ["N", 0.6667, 0.8333, 0.0681], ["N", 0.5, 0.0, 0.0681], ["N", 0.6667, 0.3333, 0.0681], ["N", 0.8333, 0.6667, 0.0681], ["N", 0.8333, 0.1667, 0.0681], ["Ga", 0.0, 0.5, 0.1092], ["Ga", 0.1667, 0.8333, 0.1092], ["Ga", 0.0, 0.0, 0.1092], ["Ga", 0.1667, 0.3333, 0.1092], ["Ga", 0.3333, 0.6667, 0.1092], ["Ga", 0.3333, 0.1667, 0.1092], ["Ga", 0.5, 0.5, 0.1092], ["Ga", 0.6667, 0.8333, 0.1092], ["Ga", 0.5, 0.0, 0.1092], ["Ga", 0.6667, 0.3333, 0.1092], ["Ga", 0.8333, 0.6667, 0.1092], ["Ga", 0.8333, 0.1667, 0.1092], ["N", 0.1667, 0.6667, 0.1227], ["N", 0.3333, 1.0, 0.1227], ["N", 0.1667, 0.1667, 0.1227], ["N", 0.3333, 0.5, 0.1227], ["N", 0.5, 0.8333, 0.1227], ["N", 0.5, 0.3333, 0.1227], ["N", 0.6667, 0.6667, 0.1227], ["N", 0.8333, 1.0, 0.1227], ["N", 0.6667, 0.1667, 0.1227], ["N", 0.8333, 0.5, 0.1227], ["N", 0.0, 0.8333, 0.1227], ["N", 1.0, 0.3333, 0.1227], ["Ga", 0.1667, 0.6667, 0.1639], ["Ga", 0.3333, 1.0, 0.1639], ["Ga", 0.1667, 0.1667, 0.1639], ["Ga", 0.3333, 0.5, 0.1639], ["Ga", 0.5, 0.8333, 0.1639], ["Ga", 0.5, 0.3333, 0.1639], ["Ga", 0.6667, 0.6667, 0.1639], ["Ga", 0.8333, 1.0, 0.1639], ["Ga", 0.6667, 0.1667, 0.1639], ["Ga", 0.8333, 0.5, 0.1639], ["Ga", 0.0, 0.8333, 0.1639], ["Ga", 1.0, 0.3333, 0.1639], ["N", 0.0, 0.5, 0.1773], ["N", 0.1667, 0.8333, 0.1773], ["N", 0.0, 0.0, 0.1773], ["N", 0.1667, 0.3333, 0.1773], ["N", 0.3333, 0.6667, 0.1773], ["N", 0.3333, 0.1667, 0.1773], ["N", 0.5, 0.5, 0.1773], ["N", 0.6667, 0.8333, 0.1773], ["N", 0.5, 0.0, 0.1773], ["N", 0.6667, 0.3333, 0.1773], ["N", 0.8333, 0.6667, 0.1773], ["N", 0.8333, 0.1667, 0.1773], ["Ga", 0.0, 0.5, 0.2185], ["Ga", 0.1667, 0.8333, 0.2185], ["Ga", 0.0, 0.0, 0.2185], ["Ga", 0.1667, 0.3333, 0.2185], ["Ga", 0.3333, 0.6667, 0.2185], ["Ga", 0.3333, 0.1667, 0.2185], ["Ga", 0.5, 0.5, 0.2185], ["Ga", 0.6667, 0.8333, 0.2185], ["Ga", 0.5, 0.0, 0.2185], ["Ga", 0.6667, 0.3333, 0.2185], ["Ga", 0.8333, 0.6667, 0.2185], ["Ga", 0.8333, 0.1667, 0.2185], ["N", 0.1667, 0.6667, 0.2319], ["N", 0.3333, 1.0, 0.2319], ["N", 0.1667, 0.1667, 0.2319], ["N", 0.3333, 0.5, 0.2319], ["N", 0.5, 0.8333, 0.2319], ["N", 0.5, 0.3333, 0.2319], ["N", 0.6667, 0.6667, 0.2319], ["N", 0.8333, 1.0, 0.2319], ["N", 0.6667, 0.1667, 0.2319], ["N", 0.8333, 0.5, 0.2319], ["N", 0.0, 0.8333, 0.2319], ["N", 1.0, 0.3333, 0.2319], ["H", 0.3333, 1.0, 0.2534], ["H", 0.1667, 0.1667, 0.2534], ["H", 0.3333, 0.5, 0.2534], ["H", 0.5, 0.8333, 0.2534], ["H", 0.6667, 0.6667, 0.2534], ["H", 0.6667, 0.1667, 0.2534], ["H", 0.8333, 0.5, 0.2534], ["H", 0.0, 0.8333, 0.2534], ["H", 1.0, 0.3333, 0.2534], ["O", 0.0744, 0.4953, 0.6264], ["O", 0.5251, 0.6839, 0.9126], ["O", 0.1301, 0.3122, 0.9082], ["La", 0.0208, 0.8207, 0.6577], ["O", 0.6878, 0.6636, 0.8444], ["O", 0.527, 0.6729, 0.7831], ["La", 0.1631, 0.4292, 0.7227], ["O", 0.2824, 0.6705, 0.8951], ["O", 0.3672, 0.4496, 0.7426], ["La", 0.786, 0.1512, 0.8785], ["La", 0.9031, 0.1121, 0.7961], ["La", 0.9983, 0.0019, 0.7252], ["O", 0.8643, 0.1944, 0.6277], ["O", 0.8601, 0.0358, 0.9123], ["La", 0.4116, 0.2904, 0.7215], ["O", 0.0104, 0.6343, 0.9053], ["O", 0.3187, 0.5987, 0.695], ["O", 0.3772, 0.4864, 0.8432], ["O", 0.1644, 0.2381, 0.6983], ["La", 0.5036, 0.1388, 0.6561], ["O", 0.0645, 0.8242, 0.7086], ["O", 0.5433, 0.3969, 0.8002], ["O", 0.8192, 0.325, 0.9116], ["O", 0.4046, 0.0308, 0.8026], ["O", 0.3987, 0.9513, 0.6874], ["La", 0.6922, 0.1442, 0.9452], ["La", 0.553, 0.6903, 0.7273], ["O", 0.5362, 0.024, 0.9072], ["La", 0.386, 0.124, 0.8924], ["O", 0.4312, 0.4609, 0.6279], ["O", 0.9385, 0.1111, 0.8499], ["O", 0.8218, 0.5275, 0.7732], ["O", 0.6445, 0.9396, 0.854], ["O", 0.6791, 0.3533, 0.6307], ["Sn", 0.0209, 0.5441, 0.7753], ["O", 0.7936, 0.7697, 0.7461], ["La", 0.8596, 0.6126, 0.7226], ["Sn", 0.0433, 0.1464, 0.936], ["La", 0.8869, 0.8757, 0.8606], ["La", 0.1581, 0.2963, 0.8579], ["O", 0.1231, 0.901, 0.8585], ["O", 0.9066, 0.3446, 0.7955], ["O", 0.8601, 0.566, 0.6756], ["O", 0.6174, 0.7844, 0.6303], ["O", 0.4712, 0.0179, 0.964], ["O", 0.5511, 0.5334, 0.9615], ["O", 0.5731, 0.1743, 0.8556], ["La", 0.2775, 0.9111, 0.7303], ["O", 0.8428, 0.7524, 0.9022], ["O", 0.2314, 0.0851, 0.7448], ["La", 0.3828, 0.4505, 0.9299], ["O", 0.1934, 0.8174, 0.6304], ["O", 0.6538, 0.3241, 0.9611], ["O", 0.1591, 0.7513, 0.7668], ["La", 0.4044, 0.8164, 0.9363], ["Sn", 0.529, 0.0097, 0.8318], ["La", 0.6593, 0.0564, 0.7211], ["La", 0.3477, 0.433, 0.7912], ["O", 0.0344, 0.6129, 0.8174], ["O", 0.1969, 0.8139, 0.9609], ["O", 0.9128, 0.1899, 0.9631], ["La", 0.0724, 0.4831, 0.925], ["O", 0.5194, 0.9781, 0.6284], ["Sn", 0.8815, 0.4265, 0.8333], ["O", 0.1805, 0.0863, 0.9174], ["La", 0.4906, 0.7075, 0.8652], ["O", 0.6034, 0.8572, 0.6904], ["O", 0.8975, 0.9158, 0.6837], ["O", 0.6198, 0.5384, 0.7073], ["O", 0.8293, 0.6862, 0.6283], ["O", 0.3014, 0.603, 0.9606], ["La", 0.1429, 0.6975, 0.8624], ["O", 0.1989, 0.5232, 0.776], ["O", 0.8507, 0.6835, 0.9603], ["O", 0.4691, 0.8595, 0.7445], ["La", 0.5527, 0.4112, 0.8494], ["O", 0.8707, 0.1008, 0.7464], ["La", 0.2367, 0.2609, 0.6508], ["La", 0.7831, 0.9864, 0.654], ["O", 0.5168, 0.3666, 0.9008], ["O", 0.5614, 0.1975, 0.738], ["La", 0.0554, 0.837, 0.9302], ["O", 0.734, 0.1749, 0.6799], ["La", 0.3691, 0.7664, 0.7857], ["La", 0.6371, 0.5378, 0.6569], ["O", 0.6347, 0.8935, 0.9655], ["O", 0.6727, 0.0775, 0.8013], ["La", 0.7598, 0.4902, 0.9273], ["O", 0.3707, 0.8085, 0.8373], ["O", 0.3271, 0.1436, 0.6279], ["O", 0.2025, 0.2956, 0.9622], ["O", 0.9583, 0.4897, 0.9621], ["La", 0.7474, 0.6848, 0.7924], ["La", 0.8852, 0.385, 0.6551], ["La", 0.6448, 0.2694, 0.7816], ["O", 0.3204, 0.2032, 0.8528], ["La", 0.4007, 0.7724, 0.6608], ["O", 0.1513, 0.2188, 0.8064], ["La", 0.1962, 0.0306, 0.8147], ["La", 0.7306, 0.7942, 0.9379], ["O", 0.985, 0.9756, 0.9614], ["O", 0.019, 0.4123, 0.8594], ["O", 0.9324, 0.9071, 0.8091], ["O", 0.4375, 0.2987, 0.6747], ["O", 0.0193, 0.0255, 0.6314], ["O", 0.987, 0.4842, 0.734]]}, "structure_after_r2scan": {"lattice_angstrom": [[9.567, 5.524, 0.0], [-9.567, 5.524, 0.0], [0.0, 0.0, 47.552]], "sites_fractional": [["Ga", 0.0107, 0.5004, 0.5917], ["Ga", 0.1679, 0.8319, 0.5924], ["Ga", 0.9977, 0.9989, 0.5923], ["Ga", 0.1626, 0.3326, 0.5814], ["Ga", 0.3309, 0.6666, 0.5819], ["Ga", 0.3329, 0.1607, 0.5897], ["Ga", 0.4865, 0.4894, 0.5901], ["Ga", 0.6563, 0.8158, 0.5922], ["Ga", 0.4994, 0.9955, 0.5912], ["Ga", 0.6652, 0.3337, 0.5912], ["Ga", 0.832, 0.6651, 0.5904], ["Ga", 0.8309, 0.1649, 0.5905], ["N", 0.1653, 0.6671, 0.5753], ["N", 0.3332, 0.9947, 0.5765], ["N", 0.1658, 0.1658, 0.5763], ["N", 0.3294, 0.4998, 0.574], ["N", 0.5004, 0.831, 0.5758], ["N", 0.4976, 0.3295, 0.5763], ["N", 0.6585, 0.6544, 0.5765], ["N", 0.8261, 0.9917, 0.5783], ["N", 0.6635, 0.1653, 0.5771], ["N", 0.8385, 0.4984, 0.5781], ["N", 0.0014, 0.8344, 0.5775], ["N", 0.9957, 0.3298, 0.5749], ["Ga", 0.1641, 0.6672, 0.5346], ["Ga", 0.3333, 0.9984, 0.536], ["Ga", 0.1663, 0.1638, 0.5349], ["Ga", 0.3349, 0.5004, 0.5331], ["Ga", 0.5029, 0.8359, 0.5348], ["Ga", 0.5004, 0.3327, 0.5358], ["Ga", 0.6661, 0.6656, 0.5359], ["Ga", 0.8323, 0.9985, 0.5368], ["Ga", 0.6658, 0.1668, 0.5362], ["Ga", 0.8337, 0.4997, 0.5366], ["Ga", 0.0005, 0.8336, 0.5365], ["Ga", 0.9968, 0.333, 0.5343], ["N", 0.0, 0.5, 0.522], ["N", 0.1667, 0.8333, 0.522], ["N", 0.0, 0.0, 0.522], ["N", 0.1667, 0.3333, 0.522], ["N", 0.3333, 0.6667, 0.522], ["N", 0.3333, 0.1667, 0.522], ["N", 0.5, 0.5, 0.522], ["N", 0.6667, 0.8333, 0.522], ["N", 0.5, 0.0, 0.522], ["N", 0.6667, 0.3333, 0.522], ["N", 0.8333, 0.6667, 0.522], ["N", 0.8333, 0.1667, 0.522], ["Ga", 0.0, 0.5, 0.4808], ["Ga", 0.1667, 0.8333, 0.4808], ["Ga", 0.0, 0.0, 0.4808], ["Ga", 0.1667, 0.3333, 0.4808], ["Ga", 0.3333, 0.6667, 0.4808], ["Ga", 0.3333, 0.1667, 0.4808], ["Ga", 0.5, 0.5, 0.4808], ["Ga", 0.6667, 0.8333, 0.4808], ["Ga", 0.5, 0.0, 0.4808], ["Ga", 0.6667, 0.3333, 0.4808], ["Ga", 0.8333, 0.6667, 0.4808], ["Ga", 0.8333, 0.1667, 0.4808], ["N", 0.1667, 0.6667, 0.4673], ["N", 0.3333, 1.0, 0.4673], ["N", 0.1667, 0.1667, 0.4673], ["N", 0.3333, 0.5, 0.4673], ["N", 0.5, 0.8333, 0.4673], ["N", 0.5, 0.3333, 0.4673], ["N", 0.6667, 0.6667, 0.4673], ["N", 0.8333, 1.0, 0.4673], ["N", 0.6667, 0.1667, 0.4673], ["N", 0.8333, 0.5, 0.4673], ["N", 0.0, 0.8333, 0.4673], ["N", 1.0, 0.3333, 0.4673], ["Ga", 0.1667, 0.6667, 0.4262], ["Ga", 0.3333, 1.0, 0.4262], ["Ga", 0.1667, 0.1667, 0.4262], ["Ga", 0.3333, 0.5, 0.4262], ["Ga", 0.5, 0.8333, 0.4262], ["Ga", 0.5, 0.3333, 0.4262], ["Ga", 0.6667, 0.6667, 0.4262], ["Ga", 0.8333, 1.0, 0.4262], ["Ga", 0.6667, 0.1667, 0.4262], ["Ga", 0.8333, 0.5, 0.4262], ["Ga", 0.0, 0.8333, 0.4262], ["Ga", 1.0, 0.3333, 0.4262], ["N", 0.0, 0.5, 0.4127], ["N", 0.1667, 0.8333, 0.4127], ["N", 0.0, 0.0, 0.4127], ["N", 0.1667, 0.3333, 0.4127], ["N", 0.3333, 0.6667, 0.4127], ["N", 0.3333, 0.1667, 0.4127], ["N", 0.5, 0.5, 0.4127], ["N", 0.6667, 0.8333, 0.4127], ["N", 0.5, 0.0, 0.4127], ["N", 0.6667, 0.3333, 0.4127], ["N", 0.8333, 0.6667, 0.4127], ["N", 0.8333, 0.1667, 0.4127], ["Ga", 0.0, 0.5, 0.3716], ["Ga", 0.1667, 0.8333, 0.3716], ["Ga", 0.0, 0.0, 0.3716], ["Ga", 0.1667, 0.3333, 0.3716], ["Ga", 0.3333, 0.6667, 0.3716], ["Ga", 0.3333, 0.1667, 0.3716], ["Ga", 0.5, 0.5, 0.3716], ["Ga", 0.6667, 0.8333, 0.3716], ["Ga", 0.5, 0.0, 0.3716], ["Ga", 0.6667, 0.3333, 0.3716], ["Ga", 0.8333, 0.6667, 0.3716], ["Ga", 0.8333, 0.1667, 0.3716], ["N", 0.1667, 0.6667, 0.3581], ["N", 0.3333, 1.0, 0.3581], ["N", 0.1667, 0.1667, 0.3581], ["N", 0.3333, 0.5, 0.3581], ["N", 0.5, 0.8333, 0.3581], ["N", 0.5, 0.3333, 0.3581], ["N", 0.6667, 0.6667, 0.3581], ["N", 0.8333, 1.0, 0.3581], ["N", 0.6667, 0.1667, 0.3581], ["N", 0.8333, 0.5, 0.3581], ["N", 0.0, 0.8333, 0.3581], ["N", 1.0, 0.3333, 0.3581], ["H", 0.3333, 1.0, 0.3367], ["H", 0.1667, 0.1667, 0.3367], ["H", 0.3333, 0.5, 0.3367], ["H", 0.5, 0.8333, 0.3367], ["H", 0.6667, 0.6667, 0.3367], ["H", 0.6667, 0.1667, 0.3367], ["H", 0.8333, 0.5, 0.3367], ["H", 0.0, 0.8333, 0.3367], ["H", 1.0, 0.3333, 0.3367], ["Ga", 0.9937, 0.5013, 0.9988], ["Ga", 0.1695, 0.8312, 0.9986], ["Ga", 0.9971, 0.9957, 0.0007], ["Ga", 0.1723, 0.3343, 0.9996], ["Ga", 0.3234, 0.6564, 0.9988], ["Ga", 0.3329, 0.1679, 0.0065], ["Ga", 0.509, 0.5114, 0.9986], ["Ga", 0.6572, 0.8473, 0.0013], ["Ga", 0.4948, 0.001, 0.0009], ["Ga", 0.6664, 0.3404, 1.0], ["Ga", 0.835, 0.6728, 0.9987], ["Ga", 0.8541, 0.1734, 0.0009], ["N", 0.1629, 0.6639, 0.0132], ["N", 0.3291, 0.0002, 0.015], ["N", 0.1632, 0.1638, 0.0142], ["N", 0.338, 0.4998, 0.0132], ["N", 0.4846, 0.8295, 0.0145], ["N", 0.4988, 0.3383, 0.0136], ["N", 0.6705, 0.6803, 0.0129], ["N", 0.8345, 0.0012, 0.0146], ["N", 0.6753, 0.1705, 0.0115], ["N", 0.8291, 0.505, 0.014], ["N", 0.0043, 0.8338, 0.0131], ["N", 0.011, 0.3431, 0.0139], ["Ga", 0.1662, 0.666, 0.0539], ["Ga", 0.332, 0.998, 0.0556], ["Ga", 0.1647, 0.1664, 0.0553], ["Ga", 0.3343, 0.5004, 0.0541], ["Ga", 0.497, 0.8319, 0.0548], ["Ga", 0.5015, 0.3359, 0.0551], ["Ga", 0.668, 0.6689, 0.0539], ["Ga", 0.8333, 0.9999, 0.0551], ["Ga", 0.6685, 0.1674, 0.0537], ["Ga", 0.8335, 0.5014, 0.0544], ["Ga", 0.0008, 0.8327, 0.054], ["Ga", 0.002, 0.3357, 0.0545], ["N", 0.0, 0.5, 0.0681], ["N", 0.1667, 0.8333, 0.0681], ["N", 0.0, 0.0, 0.0681], ["N", 0.1667, 0.3333, 0.0681], ["N", 0.3333, 0.6667, 0.0681], ["N", 0.3333, 0.1667, 0.0681], ["N", 0.5, 0.5, 0.0681], ["N", 0.6667, 0.8333, 0.0681], ["N", 0.5, 0.0, 0.0681], ["N", 0.6667, 0.3333, 0.0681], ["N", 0.8333, 0.6667, 0.0681], ["N", 0.8333, 0.1667, 0.0681], ["Ga", 0.0, 0.5, 0.1092], ["Ga", 0.1667, 0.8333, 0.1092], ["Ga", 0.0, 0.0, 0.1092], ["Ga", 0.1667, 0.3333, 0.1092], ["Ga", 0.3333, 0.6667, 0.1092], ["Ga", 0.3333, 0.1667, 0.1092], ["Ga", 0.5, 0.5, 0.1092], ["Ga", 0.6667, 0.8333, 0.1092], ["Ga", 0.5, 0.0, 0.1092], ["Ga", 0.6667, 0.3333, 0.1092], ["Ga", 0.8333, 0.6667, 0.1092], ["Ga", 0.8333, 0.1667, 0.1092], ["N", 0.1667, 0.6667, 0.1227], ["N", 0.3333, 1.0, 0.1227], ["N", 0.1667, 0.1667, 0.1227], ["N", 0.3333, 0.5, 0.1227], ["N", 0.5, 0.8333, 0.1227], ["N", 0.5, 0.3333, 0.1227], ["N", 0.6667, 0.6667, 0.1227], ["N", 0.8333, 1.0, 0.1227], ["N", 0.6667, 0.1667, 0.1227], ["N", 0.8333, 0.5, 0.1227], ["N", 0.0, 0.8333, 0.1227], ["N", 1.0, 0.3333, 0.1227], ["Ga", 0.1667, 0.6667, 0.1639], ["Ga", 0.3333, 1.0, 0.1639], ["Ga", 0.1667, 0.1667, 0.1639], ["Ga", 0.3333, 0.5, 0.1639], ["Ga", 0.5, 0.8333, 0.1639], ["Ga", 0.5, 0.3333, 0.1639], ["Ga", 0.6667, 0.6667, 0.1639], ["Ga", 0.8333, 1.0, 0.1639], ["Ga", 0.6667, 0.1667, 0.1639], ["Ga", 0.8333, 0.5, 0.1639], ["Ga", 0.0, 0.8333, 0.1639], ["Ga", 1.0, 0.3333, 0.1639], ["N", 0.0, 0.5, 0.1773], ["N", 0.1667, 0.8333, 0.1773], ["N", 0.0, 0.0, 0.1773], ["N", 0.1667, 0.3333, 0.1773], ["N", 0.3333, 0.6667, 0.1773], ["N", 0.3333, 0.1667, 0.1773], ["N", 0.5, 0.5, 0.1773], ["N", 0.6667, 0.8333, 0.1773], ["N", 0.5, 0.0, 0.1773], ["N", 0.6667, 0.3333, 0.1773], ["N", 0.8333, 0.6667, 0.1773], ["N", 0.8333, 0.1667, 0.1773], ["Ga", 0.0, 0.5, 0.2185], ["Ga", 0.1667, 0.8333, 0.2185], ["Ga", 0.0, 0.0, 0.2185], ["Ga", 0.1667, 0.3333, 0.2185], ["Ga", 0.3333, 0.6667, 0.2185], ["Ga", 0.3333, 0.1667, 0.2185], ["Ga", 0.5, 0.5, 0.2185], ["Ga", 0.6667, 0.8333, 0.2185], ["Ga", 0.5, 0.0, 0.2185], ["Ga", 0.6667, 0.3333, 0.2185], ["Ga", 0.8333, 0.6667, 0.2185], ["Ga", 0.8333, 0.1667, 0.2185], ["N", 0.1667, 0.6667, 0.2319], ["N", 0.3333, 1.0, 0.2319], ["N", 0.1667, 0.1667, 0.2319], ["N", 0.3333, 0.5, 0.2319], ["N", 0.5, 0.8333, 0.2319], ["N", 0.5, 0.3333, 0.2319], ["N", 0.6667, 0.6667, 0.2319], ["N", 0.8333, 1.0, 0.2319], ["N", 0.6667, 0.1667, 0.2319], ["N", 0.8333, 0.5, 0.2319], ["N", 0.0, 0.8333, 0.2319], ["N", 1.0, 0.3333, 0.2319], ["H", 0.3333, 1.0, 0.2534], ["H", 0.1667, 0.1667, 0.2534], ["H", 0.3333, 0.5, 0.2534], ["H", 0.5, 0.8333, 0.2534], ["H", 0.6667, 0.6667, 0.2534], ["H", 0.6667, 0.1667, 0.2534], ["H", 0.8333, 0.5, 0.2534], ["H", 0.0, 0.8333, 0.2534], ["H", 1.0, 0.3333, 0.2534], ["O", 0.0663, 0.4945, 0.6276], ["O", 0.517, 0.714, 0.9113], ["O", 0.1235, 0.3241, 0.909], ["La", 0.0015, 0.826, 0.6578], ["O", 0.6533, 0.6845, 0.8426], ["O", 0.4918, 0.6805, 0.7798], ["La", 0.1176, 0.4255, 0.7235], ["O", 0.2675, 0.697, 0.8942], ["O", 0.3172, 0.4473, 0.743], ["La", 0.7787, 0.1565, 0.8825], ["La", 0.8763, 0.1106, 0.7952], ["La", 0.9636, 1.0, 0.7241], ["O", 0.8443, 0.1914, 0.628], ["O", 0.8677, 0.0439, 0.9117], ["La", 0.3708, 0.2904, 0.7214], ["O", 0.9954, 0.6494, 0.9037], ["O", 0.269, 0.6013, 0.6959], ["O", 0.3459, 0.4897, 0.845], ["O", 0.1418, 0.2454, 0.6977], ["La", 0.4819, 0.1368, 0.6579], ["O", 0.013, 0.8147, 0.7089], ["O", 0.5254, 0.4314, 0.7992], ["O", 0.8037, 0.3392, 0.9123], ["O", 0.413, 0.1024, 0.8092], ["O", 0.3165, 0.9348, 0.6831], ["La", 0.6891, 0.1676, 0.9476], ["La", 0.5062, 0.6911, 0.725], ["O", 0.5337, 0.055, 0.9065], ["La", 0.3886, 0.1584, 0.8994], ["O", 0.4109, 0.4484, 0.6258], ["O", 0.9154, 0.1265, 0.8471], ["O", 0.8044, 0.5459, 0.7733], ["O", 0.6235, 0.9651, 0.8548], ["O", 0.6587, 0.3462, 0.6301], ["Sn", 0.0062, 0.5875, 0.7786], ["O", 0.753, 0.776, 0.7432], ["La", 0.8121, 0.6062, 0.7223], ["Sn", 0.0415, 0.1604, 0.9373], ["La", 0.8602, 0.8805, 0.8592], ["La", 0.1457, 0.2762, 0.8599], ["O", 0.082, 0.9053, 0.8523], ["O", 0.8556, 0.3241, 0.7954], ["O", 0.8249, 0.5541, 0.6763], ["O", 0.6111, 0.7731, 0.6294], ["O", 0.4649, 0.0305, 0.9645], ["O", 0.547, 0.5476, 0.9607], ["O", 0.6637, 0.2634, 0.8459], ["La", 0.2255, 0.8872, 0.7288], ["O", 0.8229, 0.7566, 0.9009], ["O", 0.1991, 0.0723, 0.7438], ["La", 0.3743, 0.479, 0.9304], ["O", 0.1705, 0.8042, 0.6299], ["O", 0.6412, 0.3362, 0.962], ["O", 0.1418, 0.7981, 0.779], ["La", 0.3981, 0.8344, 0.9357], ["Sn", 0.5276, 0.0409, 0.8311], ["La", 0.6398, 0.0716, 0.7241], ["La", 0.3104, 0.4452, 0.7925], ["O", 0.964, 0.591, 0.8227], ["O", 0.1888, 0.8231, 0.9601], ["O", 0.905, 0.1936, 0.9627], ["La", 0.0593, 0.4972, 0.9223], ["O", 0.501, 0.9719, 0.6294], ["Sn", 0.8722, 0.3911, 0.8337], ["O", 0.1735, 0.0971, 0.9181], ["La", 0.4604, 0.7248, 0.8648], ["O", 0.561, 0.8678, 0.6899], ["O", 0.8784, 0.9295, 0.6811], ["O", 0.5763, 0.5434, 0.7046], ["O", 0.821, 0.6771, 0.628], ["O", 0.3033, 0.6204, 0.9601], ["La", 0.1184, 0.7176, 0.8611], ["O", 0.1671, 0.5507, 0.7842], ["O", 0.8474, 0.6972, 0.9602], ["O", 0.4306, 0.8707, 0.7421], ["La", 0.5325, 0.4366, 0.8496], ["O", 0.8599, 0.1276, 0.7445], ["La", 0.2131, 0.2501, 0.6502], ["La", 0.7385, 0.9813, 0.6548], ["O", 0.5168, 0.3994, 0.9022], ["O", 0.5493, 0.2253, 0.7379], ["La", 0.0452, 0.8488, 0.9303], ["O", 0.7102, 0.1796, 0.681], ["La", 0.3743, 0.8008, 0.7864], ["La", 0.6126, 0.5369, 0.6555], ["O", 0.6299, 0.9066, 0.9657], ["O", 0.6153, 0.0328, 0.7949], ["La", 0.745, 0.5058, 0.927], ["O", 0.3522, 0.8456, 0.8369], ["O", 0.3157, 0.1385, 0.6274], ["O", 0.2024, 0.3058, 0.9625], ["O", 0.9513, 0.4884, 0.962], ["La", 0.71, 0.6935, 0.7904], ["La", 0.8637, 0.3853, 0.6547], ["La", 0.6145, 0.2891, 0.7823], ["O", 0.3282, 0.2245, 0.8591], ["La", 0.3384, 0.7644, 0.6596], ["O", 0.1336, 0.2134, 0.8051], ["La", 0.1603, 0.0116, 0.8065], ["La", 0.7258, 0.8116, 0.9371], ["O", 0.9832, 0.9872, 0.9619], ["O", 0.9972, 0.4129, 0.8654], ["O", 0.9006, 0.9132, 0.805], ["O", 0.4107, 0.2913, 0.675], ["O", 0.0158, 0.0254, 0.6302], ["O", 0.0002, 0.5474, 0.7369]]}, "definitions": "The barrier for holes is the channel's valence edge less the insulator's, and that for electrons is the insulator's conduction edge less the channel's. By our own rule, the glass's valence edge passes over one filled level for every 20 anions, which in oxides usually puts it 0.2 to 0.7 eV under the highest, and with nitrogen can put it further. Its conduction edge passes over up to as many empty levels that are spread over fewer than ten atoms.", "run_times": ["r²SCAN and HSE06 on the channel's crystal (4 atoms): 11 s on 16 vCPUs (Intel Xeon).", "melt, quench and vibrations of the glass with PET-MAD, 6 runs (92 atoms): 1,355 to 1,589 s each on 4 vCPUs (AMD EPYC).", "r²SCAN relaxation of the glass in the DFT code, 6 runs (92 atoms): 239 to 1,456 s each on 16 vCPUs (Intel Xeon).", "levels of the glass in the DFT code, once with HSE06 and twice with dielectric-dependent PBE0, 6 runs (92 atoms): 382 to 1,175 s each on 16 vCPUs (Intel Xeon).", "melt and quench of the insulator on the channel with PET-MAD, 10 runs (274 atoms): 1,127 to 1,970 s each on 16 vCPUs (AMD EPYC).", "r²SCAN relaxation of the stack in the DFT code, 10 runs (364 atoms): 390 to 1,751 s each on 16 vCPUs (Intel Xeon)."]}